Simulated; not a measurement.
{"formula": "MgTe2O5", "space_group": "Pbcn", "property": "point defect", "of": {"defect": "Fe on Mg's site"}, "method": {"name": "r²SCAN supercell at one k-point, searched from several starting structures in PBEsol, relaxed in VASP, given its energies by single points in our DFT code, corrected for its size, and set against HSE06's band edges", "program": "VASP 6.6.1 for the supercells' structures, with our DFT code for their energies, our DFT code for the band edges and the permittivity, and pydefect 0.10.1 for the correction", "known_error": "Twenty-nine levels of Ti to Cu, nearly all in tetrahedral semiconductors, were 0.2 eV from measured ones on average, but both in gaps of over 3.5 eV were 0.8 too high; formation energies were 0.5 eV off for Schottky and Frenkel pairs, nearly all in halides, and a like calculation of neutral oxygen vacancies was 0.8 eV off. All those tests but the oxygen vacancies' had VASP's energies for the supercells, and not our DFT code's. The cells weren't relaxed again in our DFT code, which would usually change the energies only slightly. A capture's relaxation and emission peak are more sensitive to that."}, "notes": ["Charges from +4 to −2 were calculated, in a supercell of 128 atoms whose images lie 12.9 Å apart. There, at one mean-value k-point, away from Γ, VASP relaxed 37 defect structures with PBEsol, and then, with r²SCAN, the best at each charge that the defect held. A relaxation stops, often at its first step in the second functional, once it is predicted to gain under 4 meV more in the first or 8 meV in the second, and that gain is counted. One that runs out of steps may have up to 50 meV left. The size correction (after Kumagai and Oba) uses a static permittivity of 8 to 21 by axis.", "An electron that might trap itself beside it wasn't sought. Only the nearest neighbours are listed, so longer bonds may be left out. HSE06 often makes so wide a gap too narrow, by a few tenths of an eV or, in the widest, by over 2 eV, so levels may lie further from one edge or both than is given, and one just inside the true gap may be missed. The edges' error also passes into the formation energies of charged states, and of those with a shallow or localised carrier.", "The remaining notes are on the crystal's structure and ground state.", "The gap in r²SCAN is typically 20 to 30% too narrow, by our tests."], "caution": "Some of these results are doubtful; see the notes after them.", "values": {"host_band_gap_eV": 3.37, "stable_charges": [1, 0], "further_charges_may_be_stable": true, "transition_levels": [{"charges": "+1/0", "above_valence_band_eV": 1.67, "below_conduction_band_eV": 1.7}], "formation_energy_with_fermi_level_at_valence_band_top_eV": {"+1": -1.03, "0": 0.64}, "formation_energy_with_fermi_level_in_mid_gap_eV": 0.64, "growth_for_these_energies": {"favours_the_defect": "most", "chemical_potentials_from_elements_at_0_K_eV": {"Fe": -1.84, "Mg": -4.98}, "in_equilibrium_with": ["the phases into which the crystal would decompose, in its place", "elemental Te", "solid TeO₂ from the Materials Project", "solid Mg₂Te₃O₈ from the Materials Project", "solid Fe₂O₃ from the Materials Project"]}, "unpaired_electrons": {"+1": 5, "0": 4}, "capture_of_a_carrier": {"charge_before": 1, "captures": "electron", "zero_phonon_line_eV": 1.7, "relaxation_energy_eV": 0.69, "mean_phonon_energy_meV": 61, "huang_rhys_factor": 11.3, "classical_barrier_to_nonradiative_capture_eV": 0.37, "emission_peak_if_radiative_eV": 1.01, "emission_width_at_300_K_eV": 0.53}}, "structure": {"cell": {"a": 7.291, "b": 10.697, "c": 5.988}, "sites": [["Mg", "4c", 0, 0.0574, 0.25], ["Te", "8d", 0.1347, 0.3455, 0.009], ["O", "4c", 0, 0.4372, 0.25], ["O", "8d", 0.1485, 0.066, 0.5504], ["O", "8d", 0.1897, 0.2051, 0.1832]], "relaxed_in": "r²SCAN", "starting_structure": "a measured one from the Crystallography Open Database"}, "ground_state": {"method": "r²SCAN", "program": "our DFT code", "energy_above_hull_meV_per_atom": 10, "magnetic_order": "none"}, "notes_on_the_results": {"notes": ["Aligned by the mean electrostatic potential, HSE06's valence-band top lies 0.41 eV below r²SCAN's, and its conduction-band bottom 0.24 eV above r²SCAN's, whose gap is 2.72 eV with the supercell's settings. These values leave out spin–orbit coupling, which narrows the ground state's gap by 0.05 eV. Unless it is said below, a deep level stays put while those edges move, so its depth changes by that edge's shift.", "The formation energies and levels are from single points in our DFT code with r²SCAN, at the same k-point, on the structures that VASP relaxed: the perfect cell's and the defect's at charges of +2, +1 and 0. The elements' energies are our DFT code's too, as the chemical potentials are. The structures, the spins, the orbitals that decide which states count and the relaxation that follows a capture are VASP's. So are r²SCAN's own gap and band edges above, and the energy by which the perfect crystal traps a carrier, which therefore compares only roughly with the energies here. Any other structure's energy is VASP's, plus the two codes' difference at the nearest of those charges.", "At a charge of 0, with four unpaired electrons and 94% of the atoms' spin on one Fe, it has 6 O at 2.08 to 2.16 Å, where Mg had 6 O at 2.08 to 2.14 Å. At a charge of +1, with five unpaired electrons and 86% of the atoms' spin on one Fe, it has 6 O at 2.04 Å, where Mg had 6 O at 2.08 to 2.14 Å.", "These energies put the crystal 11 meV per atom above its competing phases of other formulas, which is within the functional's error, so it is taken as level with them, which narrows the chemical potentials' range or fixes them.", "At a charge of +1 the defect can capture an electron from the conduction-band bottom, which frees 1.70 eV. The atoms then move, by 2.1 amu^½ Å in mass-weighted distance, and give 0.69 eV to phonons, so the emission peaks at 1.01 eV. Of that relaxation, 0.26 eV is the correction for the cell's size, mostly for the ions' polarisation beyond it. The motion and its forces are only those within the cell. By the forces that set off that motion, the phonons' mean energy is 61 meV, and so the Huang–Rhys factor is 11. That makes the band 0.48 eV wide at half its height in the cold, and 0.53 eV at 300 K. The two states' parabolas cross 0.37 eV up, which is the classical barrier to capture without light. Any error in HSE06's gap passes into these energies. Stiff modes rule the phonons' mean energy, so the Huang–Rhys factor is a lower bound. This isn't the light of a transition within Fe's own d or f shells, which wasn't calculated. The electron is taken from its band's edge, though by this method it first traps itself in this crystal, by 0.65 eV, which would lower the zero-phonon line by as much. In our tests in GaN, this method's emission peaks were 0.15 to 0.9 eV too low.", "At a charge of +2 and −2 at least one starting structure didn't settle, or rearranged the whole cell, and is left out. Where Fe has a partly filled d or f shell, its levels are less sure, since r²SCAN misplaces such a shell. At a charge of +2 a state with four unpaired electrons lay lowest in PBEsol, but had some of its charge in a band. So the one that was kept, with two unpaired electrons, may be an excited state, and that charge more stable than it seems.", "With the Fermi level at the valence-band top, the formation energy is 0.09 eV at a charge of +2. By these runs that charge is never stable, and in a larger cell the defect may not keep it.", "O₂ is taken as no richer than at 1000 K and 1 bar, and all else is at 0 K. With the Fermi level less than 1.03 eV above the valence-band top its energy is below zero, so it would form until it had pushed the Fermi level back."]}, "run_times": {"this_property": ["Our DFT code, r²SCAN single point (32 atoms, 24 k-points): 17 s on 4 vCPUs (AMD EPYC).", "Our DFT code, HSE06 single point with band energies (32 atoms, 24 k-points, bands at 1 k-point): 3.0 min on 16 vCPUs (AMD EPYC).", "Our DFT code, r²SCAN single point with band energies (32 atoms, 54 k-points, bands at 4 k-points): 11 s on 16 vCPUs (AMD EPYC).", "Our DFT code, r²SCAN DFPT Γ-point phonons, permittivity and Born charges with their ground state (32 atoms, 36 k-points, further k-points of its own for the field's response): 3.0 min on 16 vCPUs (Intel Xeon).", "pydefect, finite-size charge corrections, 38 runs: 2 to 4 s each on 4 vCPUs, summing to 99 s.", "Our DFT code, r²SCAN single point, 4 runs (128 atoms, 1 k-point): from 59 s to 4.4 min (spin-polarised) on 4 vCPUs (Intel Xeon), summing to 11 min.", "Its runs, timed or not, include those on the perfect crystal, and any on an element, but not those behind its hull of competing phases."]}}